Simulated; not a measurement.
{"formula": "TmP5O14", "space_group": "C2/c", "property": "band gap", "method": {"name": "HSE06, without phonons or spin–orbit coupling", "program": "our DFT code"}, "notes": ["Real 4f levels can lie within the gap, and absorb light below it.", "Coordinates of k are in the reciprocal axes of the conventional cell.", "The remaining notes are on the crystal's structure and ground state.", "Tm is calculated as trivalent, with its 4f electrons held in the core, so their moment and levels are left out. Its PAW file is pslibrary's, regenerated with an added f projector that was set by agreement with VASP.", "Tm's empty 4f level may really lie below the conduction band, and narrow the gap."], "caution": "The crystal's structure or ground state is in some doubt; see the notes after the results.", "values": {"band_gap_eV": 7.49, "gap_type": "indirect", "valence_top_at": "zone-boundary point k = (1, 0, 0)", "conduction_bottom_at": "Γ", "least_direct_gap_eV": 7.56, "least_direct_gap_at": "Γ"}, "structure": {"cell": {"a": 12.845, "b": 12.723, "c": 12.356, "beta": 91.36}, "sites": [["Tm", "4e", 0, 0.0189, 0.25], ["Tm", "4e", 0, 0.4683, 0.25], ["P", "8f", 0.0241, 0.3505, 0.534], ["P", "8f", 0.1448, 0.0341, 0.9992], ["P", "8f", 0.1495, 0.1686, 0.6031], ["P", "8f", 0.1747, 0.2474, 0.2607], ["P", "8f", 0.1829, 0.3645, 0.8905], ["O", "8f", 0.0245, 0.4007, 0.427], ["O", "8f", 0.0598, 0.4049, 0.6344], ["O", "8f", 0.0769, 0.0653, 0.089], ["O", "8f", 0.0862, 0.2411, 0.5227], ["O", "8f", 0.0904, 0.1281, 0.6937], ["O", "8f", 0.0917, 0.3025, 0.9433], ["O", "8f", 0.1098, 0.0391, 0.8855], ["O", "8f", 0.1132, 0.1533, 0.2859], ["O", "8f", 0.1249, 0.3481, 0.2315], ["O", "8f", 0.153, 0.4536, 0.8216], ["O", "8f", 0.193, 0.0826, 0.5253], ["O", "8f", 0.244, 0.2744, 0.8348], ["O", "8f", 0.2462, 0.237, 0.6357], ["O", "8f", 0.2497, 0.3971, 0.9933]], "relaxed_in": "r²SCAN", "starting_structure": "a measured one from the Crystallography Open Database"}, "ground_state": {"method": "r²SCAN", "program": "our DFT code", "energy_above_hull_meV_per_atom": 0, "band_gap_eV": 6.28, "magnetic_order_without_4f_moments": "none"}, "notes_on_the_results": {"notes": ["The remaining notes are on the crystal's structure and ground state.", "Learned potentials relaxed some other structures of this formula and put them higher, and DFT didn't calculate them, so one may still be lower."], "on_the_method": {"known_error": "In our tests on 19 crystals other than halides to which it gave over 6 eV, HSE06 missed the measured gap, mostly an edge of absorption, by 0.65 eV on average, and was usually too narrow."}}, "run_times": {"this_property": ["Our DFT code, HSE06 single point with band energies (80 atoms, 9 k-points, bands at 5 k-points): 10 min on 32 vCPUs (AMD EPYC)."]}}